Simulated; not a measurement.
{"formula": "Na2PbNpBr8", "space_group": "P2/m", "property": "orbital make-up of the electronic states", "method": {"name": "r²SCAN+U (U = 1 eV on Np), with Löwdin's projections of the states", "program": "dft", "known_error": "We haven't tested it with a U on an f shell, and without a U another choice of orbitals often changes a share by 10 to 60% of itself, and typically moves a centre by 0.1 eV, or by 0.3 for an early metal's d and 0.7 for a metal's p."}, "notes": ["The DFT code projects the states on free atoms' orbitals, made orthogonal by Löwdin's method, and our own script averages over energy, so counts and shares are approximate.", "A shell's centre is the mean energy of the middle 80% of its filled states, over all its element's atoms, and its marks are the means around their 10% and 90% points. Its count includes its share of the bonds, so a formally empty shell has one too.", "Energies are from the valence-band top, and states are counted down to −12 eV, or −17 for Pb 6s, Pb 6p, Np 6d and Br 4p. A shell may have gaps between its marks, so its centre is a mean and needn't be a level. Weight in a distant band can pull a mark far out, and the centre too.", "The U lowers the filled states of the shell that it acts on and raises the empty ones, so these figures depend on its size.", "In reality the 5f states of Np are much changed by spin–orbit coupling and by correlation, which are left out, so their figures are only a rough guide.", "The shares of the highest filled and the lowest empty state are means over any states that are degenerate with them. Those within 0.3 eV can differ, since a flatter band nearby can outweigh that state.", "The rest of the states lies in shells that aren't named, such as most elements' outer s, or in no orbital, as between the atoms. Most metals' empty p shells aren't projected on, so their neighbours' counts and shares take in part of that weight.", "The d shell of Np is wide enough to take in part of the neighbours' states, so its weight in the filled states can be too high.", "These states are calculated without spin–orbit coupling, which would split Br 4p and Pb 6p.", "The remaining notes are on the crystal's structure and ground state.", "The ground state's moments on neptunium are the spins alone, without the orbital moments that spin–orbit coupling brings. The real moments on neptunium, and their order, may be quite different, or they may vanish.", "r²SCAN+U can choose the wrong magnetic order, or give one to a crystal that really has none."], "caution": "The crystal's structure or ground state is in some doubt; see the notes after the results.", "values": {"filled_shells": {"Pb 6s": {"electrons_per_atom": 2.0, "centre_eV": -6.74, "lower_mark_eV": -7.8, "upper_mark_eV": -1.0}, "Pb 6p": {"electrons_per_atom": 1.3, "centre_eV": null, "lower_mark_eV": null, "upper_mark_eV": -1.7}, "Np 6d": {"electrons_per_atom": 2.2, "centre_eV": null, "lower_mark_eV": null, "upper_mark_eV": -2.2}, "Np 5f": {"electrons_per_atom": 3.8, "centre_eV": -2.04, "lower_mark_eV": -2.6, "upper_mark_eV": -1.2}, "Br 4p": {"electrons_per_atom": 5.4, "centre_eV": -2.01, "lower_mark_eV": -3.3, "upper_mark_eV": -0.8}}, "shares_within_0.3_eV_of_the_valence_band_top_percent": {"Br 4p": 86, "Pb 6s": 11, "Np 5f": 1, "Np 6d": 1, "Pb 6p": 1, "the rest": 1}, "shares_within_0.3_eV_of_the_conduction_band_bottom_percent": {"Np 5f": 83, "Br 4p": 15, "the rest": 1}, "shares_of_the_highest_filled_state_percent": {"Br 4p": 84, "Pb 6s": 12, "Np 5f": 4, "the rest": 1}, "shares_of_the_lowest_empty_state_percent": {"Np 5f": 86, "Br 4p": 12, "the rest": 2}, "other_spins_edge_below_the_valence_band_top_eV": 0.01, "other_spins_edge_above_the_conduction_band_bottom_eV": 0.83, "top_and_bottom_have_opposite_spins": false}, "structure": {"cell": {"a": 6.679, "b": 8.868, "c": 7.024, "beta": 92.56}, "sites": [["Na", "2i", 0, 0.2411, 0], ["Pb", "1g", 0.5, 0, 0.5], ["Np", "1h", 0.5, 0.5, 0.5], ["Br", "2m", 0.2333, 0, 0.1593], ["Br", "2n", 0.2465, 0.5, 0.177], ["Br", "4o", 0.2688, 0.2737, 0.6557]], "relaxed_in": "r²SCAN+U (U = 1 eV on Np)", "starting_structure": "a calculated one from the Alexandria database"}, "ground_state": {"method": "r²SCAN+U", "program": "dft", "energy_above_hull_meV_per_atom": 29, "magnetic_order": "ferromagnetic", "kind_of_order_is_decided_in_this_method": false}, "notes_on_the_results": {"notes": ["Part of Pb 6p lies far down, among the s bands, which pull its lower mark down to −13.9 eV, and can pull its centre too, which comes out at −3.86 eV, so neither is given as a value.", "Part of Np 6d lies far down, among the s bands, which pull its lower mark down to −14.5 eV, and can pull its centre too, which comes out at −4.59 eV, so neither is given as a value.", "The remaining notes are on the crystal's structure and ground state.", "The magnetic order is undecided, since the lowest states are too close to rank with confidence.", "The electrons with a U may settle in several states, and this is the lowest that a search found in this cell."]}, "run_times": {"this_property": ["r²SCAN+U single point with density of states (12 atoms, 80 k-points, 504-point k-mesh for the density of states, spin-polarised): 1.8 min on 16 vCPUs (Intel Xeon)."]}}